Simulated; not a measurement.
{"formula": "Na2CaHfH8", "space_group": "I-4", "property": "spin–orbit splittings at the band edges", "method": {"name": "r²SCAN with spin–orbit coupling", "program": "dft", "known_error": "In our tests on 11 semiconductors with no atom heavier than tellurium, r²SCAN's split-off energies were typically 5% under the measured ones (in Carrier and Wei, arXiv:cond-mat/0403409), while its gaps are usually too narrow, and its spin splittings have had only one test against measurement (Sakano et al., arXiv:1205.3005)."}, "notes": ["The bands, and so the gap, were made self-consistent with spin–orbit coupling, with no atom moved.", "Coordinates of k are in the reciprocal axes of the conventional cell.", "The remaining notes are on the crystal's structure and ground state.", "The gap in r²SCAN is typically 20 to 30% too narrow, by our tests."], "values": {"r²SCAN_gap_without_the_coupling_eV": 2.81, "r²SCAN_gap_with_the_coupling_eV": 2.79, "valence_top_at": "near k = (0.32, 0.58, 0)", "conduction_bottom_at": "zone-boundary point k = (0, 0, 1)", "valence_spin_splitting_meV": 37, "conduction_spin_splitting_meV": 0, "conduction_spin_splitting_coefficient_α_eV_Å": "under 0.05"}, "structure": {"cell": {"a": 5.398, "c": 9.723}, "sites": [["Na", "2a", 0, 0, 0], ["Na", "2c", 0, 0.5, 0.25], ["Ca", "2b", 0, 0, 0.5], ["Hf", "2d", 0, 0.5, 0.75], ["H", "8g", 0.1415, 0.3398, 0.9127], ["H", "8g", 0.1906, 0.2145, 0.6807]], "relaxed_in": "r²SCAN", "starting_structure": "a calculated one, made by putting other elements into a structure from the Materials Project or the Crystallography Open Database and relaxing it with the learned potential PET-OMat"}, "ground_state": {"method": "r²SCAN", "program": "dft", "energy_above_hull_meV_per_atom": 69, "magnetic_order": "none"}, "notes_on_the_results": {"notes": ["Without the coupling, neither edge is a threefold level that lies clear of the other bands, so no split-off energy is given.", "Spins at the valence edge: the band's two branches lie 37 meV apart. The edge is a valley away from the k-points at which time reversal makes them meet, so it has no linear coefficient. Of such points the band comes nearest to the edge at the zone-boundary point k = (0.5, 0.5, 0), 52 meV lower, near which its branches part by 2αk, with α of 0.16 eV Å along [2 −1 0] and next to nothing across it.", "Spins at the conduction edge: the band's two branches lie within 1 meV of each other. Near the zone-boundary point k = (0, 0, 1) they have no splitting that is linear in k, or one with a coefficient under 0.05 eV Å. The fit gives about 0.033, which is too small to be resolved here."]}, "run_times": {"this_property": ["r²SCAN+SOC single point with band energies (12 atoms, 75 k-points, with a search for the band edges over many further k-points): 16 s on 16 vCPUs (AMD EPYC)."]}}